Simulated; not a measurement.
{"formula": "RbCuPu2Se4", "space_group": "Cmcm", "property": "electric field gradients and quadrupole couplings", "method": {"name": "r²SCAN+rVV10", "program": "dft", "known_error": "In our tests on 74 crystals, none a known magnet or with a U, 83 quadrupole couplings lay typically 10% from the measured ones, but small ones can be far off, and in four salts with nearly degenerate d orbitals Fe's Mössbauer splittings were mostly 1.6 to 3 times too large."}, "notes": ["The gradients are for atoms at rest. Vzz is the tensor's principal value of largest size. A coupling is the size of eQVzz/h, for the isotope's tabulated quadrupole moment Q (Stone, IAEA, INDC(NDS)-0833, 2021). A site's number counts its element's sites in the structure's order.", "Spin–orbit coupling is left out, which can move the gradients at and beside Pu. In our tests it moved some heavy elements' by next to nothing, and Bi's in Bi₂Se₃ by over half.", "The gradients are those of the magnetic state, whose order, uneven filling of the orbitals or slight distortion can give a site a gradient or an asymmetry that the structure's symmetry forbids. Where it makes a site's atoms differ, the largest is given. An NQR line leaves out the hyperfine field of that order, which would split it.", "The remaining notes are on the crystal's structure and ground state.", "A partly filled 5f shell has several states in r²SCAN, and a calculation can end in one that is up to 0.1 eV per atom above the lowest, with another gap and another ranking of the magnetic orders.", "r²SCAN puts the filled 5f levels of plutonium too high and the empty ones too low, so the real gap may be much wider than r²SCAN's.", "r²SCAN+rVV10 can choose the wrong magnetic order, or give one to a crystal that really has none."], "caution": "Some of these results are doubtful; see the notes after them.", "structure": {"cell": {"a": 4.168, "b": 14.552, "c": 14.318}, "sites": [["Rb", "4c", 0, 0.1088, 0.25], ["Cu", "4c", 0, 0.8389, 0.25], ["Pu", "8f", 0, 0.3671, 0.0604], ["Se", "4a", 0, 0, 0], ["Se", "4c", 0, 0.4303, 0.25], ["Se", "8f", 0, 0.2606, 0.613]], "relaxed_in": "r²SCAN+rVV10", "starting_structure": "a calculated one from the Alexandria database"}, "values": {"sites": {"Rb": {"Vzz_1e21_V_per_m2": -1.46, "asymmetry": 0.3, "isotope": "87Rb", "quadrupole_coupling_size_MHz": 4.7, "highest_NQR_line_MHz": 2.39}, "Cu": {"Vzz_1e21_V_per_m2": -2.02, "asymmetry": 0.97, "isotope": "63Cu", "quadrupole_coupling_size_MHz": 10.8, "highest_NQR_line_MHz": 6.17}, "Pu": {"Vzz_1e21_V_per_m2": null}, "Se1": {"Vzz_1e21_V_per_m2": -2.68, "asymmetry": 0.45}, "Se2": {"Vzz_1e21_V_per_m2": 12.1, "asymmetry": 0.6}, "Se3": {"Vzz_1e21_V_per_m2": 6.94, "asymmetry": 0.14}}}, "ground_state": {"method": "r²SCAN+rVV10", "program": "dft", "energy_above_hull_meV_per_atom": 0, "magnetic_order": "antiferromagnetic"}, "notes_on_the_results": {"notes": ["In 10²¹ V/m², Vzz comes out as +9.74 (asymmetry 0.47) at Pu. That isn't given as a value, since the f shell may be partly filled, and this calculation can't be relied on for which of its orbitals are filled.", "By Löwdin's projections, Cu's d orbitals hold 9.78 electrons, and dxy + dx²−y² − (dxz + dyz)/2 − dz² is −0.02, with z along the axis of Vzz. These counts move charge from anions to cations, so they compare only between sites with like neighbours, and to about 0.03 electron. A positive imbalance makes Vzz more positive, but uneven p orbitals, which aren't counted, often outweigh it.", "Where the asymmetry is near 1, Vzz's sign and axis say little.", "The remaining notes are on the crystal's structure and ground state.", "The ground state's moments on plutonium are the spins alone, without the orbital moments that spin–orbit coupling brings. The real moments on plutonium, and their order, may be quite different, or they may vanish.", "The ground state's band edges weren't searched for again with spin–orbit coupling, so its gap with that may be too wide."]}, "run_times": {"this_property": ["r²SCAN+rVV10 single point with electric field gradients (32 atoms, 48 k-points, spin-polarised): 5.8 min on 16 vCPUs (Intel Xeon).", "r²SCAN+rVV10 single point (32 atoms, 48 k-points, spin-polarised): 5.9 min on 16 vCPUs (Intel Xeon).", "Together these used 3.1 vCPU-hours."]}}